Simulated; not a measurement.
{"formula": "BaSnF6", "space_group": "R-3m", "property": "relaxed structure and formation energy", "method": {"name": "r²SCAN", "program": "dft", "known_error": "On oxides and halides in our tests, it missed measured formation enthalpies by 0.07 eV per atom and volumes by 1% on average. Its competing phases and elements may have used any of our builds. Put on one zero, their energies agreed within 0.13 meV per atom in nine of ten, but about one magnetic run in fifty ended in another state."}, "notes": ["A learned potential took the relaxation's first steps, and DFT finished it. No distortion of lower symmetry was looked for, except any that an order of spins or orbitals brings, so the crystal may be unstable against one.", "The values with spin–orbit coupling rest on a further run, with no atom moved. All the others leave it out.", "The hull is built from a list of measured and predicted phases of these elements, in the same method. Most of those were relaxed by a learned potential and then loosely by DFT, which in a few left the potential's cell as it was.", "The formation energy is relative to bcc Ba, grey Sn and F₂ molecules.", "The gap of a halide in r²SCAN is typically 25 to 35% too narrow, by our tests."], "structure": {"cell": {"a": 7.518, "c": 7.418}, "sites": [["Ba", "3a", 0, 0, 0], ["Sn", "3b", 0, 0, 0.5], ["F", "18h", 0.119, 0.881, 0.6644]], "relaxed_in": "r²SCAN", "before_relaxation": {"source": "a calculated one from the Alexandria database", "space_group": "R-3m", "cell": {"a": 7.651, "c": 7.547}, "sites": [["Ba", "3a", 0, 0, 0], ["Sn", "3b", 0, 0, 0.5], ["F", "18h", 0.1186, 0.8814, 0.6646]]}}, "values": {"formation_energy_eV_per_atom": -3.364, "energy_above_hull_meV_per_atom": 6, "cohesive_energy_eV_per_atom": 4.69, "band_gap_eV": 6.11, "gap_is_direct": true, "least_direct_gap_eV": 6.11, "density_g_per_cm3": 5.08, "volume_Å3_per_atom": 15.13, "magnetic_order": "none", "formation_energy_with_spin_orbit_eV_per_atom": -3.361, "band_gap_with_spin_orbit_eV": 6.12, "least_direct_gap_with_spin_orbit_eV": 6.12, "dimensions_of_bonding": 3, "is_polar": false, "nearest_neighbours_Å": {"Sn–F": 1.97, "Ba–F": 2.79}, "neighbours": {"Ba": "12 F (6 at 2.79 and 6 at 2.93 Å)", "Sn": "6 F at 1.97 Å [SnF₆ octahedron, angles 86 to 94°]", "F": "1 Sn at 1.97 Å and 2 Ba at 2.79 and 2.93 Å"}, "shortest_distances_of_other_pairs_Å": {"Ba–Sn": 3.71}, "lowest_mixture_of_other_formulas": [{"formula": "Ba2SnF8", "space_group": "C2/m", "share_of_atoms": 0.688, "formation_energy_eV_per_atom": -3.557, "structure_is_from": "Alexandria"}, {"formula": "SnF4", "space_group": "I4/mmm", "share_of_atoms": 0.312, "formation_energy_eV_per_atom": -2.623, "structure_is_from": "the Materials Project"}], "energy_above_that_mixture_meV_per_atom": -100}, "notes_on_the_results": {"notes": ["Through its 12 F, Ba shares faces with 2 Sn, edges with 6 Ba, and corners with 6 Sn. Through its 6 F, Sn shares faces with 2 Ba, and corners with 6 Ba.", "The crystal lies 6 meV per atom above another structure of this formula, one from the Materials Project in space group R-3. That structure has a formation energy of −3.370 eV per atom and 14.6 Å³ per atom, and is listed with 8 atoms in its primitive cell. On its own mesh of k-points, that structure's gap is 6.4 eV in r²SCAN. The Materials Project or the COD lists a sample in that space group.", "The relaxed crystal is itself among the listed phases, one built by analogy with a form of BaPbF₆.", "No moments survive from a start with parallel spins.", "The band gap is direct, at Γ."]}, "run_times": {"relaxation_and_ground_state": ["The learned potential PET-MAD, first guess at the structure, which DFT may not use (8 atoms): 11 s on 4 vCPUs (Intel Xeon).", "r²SCAN single point, 3 runs (8 atoms): from 6 s (54 k-points) to 11 s (320 k-points) on 4 vCPUs (AMD EPYC), summing to 26 s.", "r²SCAN relaxation (8 atoms, 108 k-points, 6 steps): 11 s on 4 vCPUs (AMD EPYC).", "r²SCAN single point with band energies, 2 runs (8 atoms, 108 k-points): 7 s (bands at 3 k-points) and 15 s (bands at 82 k-points) on 4 vCPUs (AMD EPYC).", "r²SCAN+SOC single point with band energies (8 atoms, 54 k-points, bands at 9 k-points): 12 s on 4 vCPUs (AMD EPYC).", "Together these used 5.5 vCPU-minutes."]}}